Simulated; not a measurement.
{"formula": "SrMg4Sn3", "space_group": "P4/mmm", "property": "orbital make-up of the electronic states", "method": {"name": "r²SCAN, with Löwdin's projections of the states", "program": "our DFT code", "known_error": "In our tests on 61 crystals, our DFT code and VASP agreed within 0.05 eV on a centre and 1 point on a share nine times in ten, but another choice of orbitals often changes a share by 10 to 60% of itself, and typically moves a centre by 0.1 eV, or by 0.3 for an early metal's d and 0.7 for a metal's p."}, "notes": ["Our DFT code projects the states on free atoms' orbitals, made orthogonal by Löwdin's method, and our own script averages over energy, so counts and shares are approximate.", "A shell's centre is the mean energy of the middle 80% of its filled states, over all its element's atoms, and its marks are the means around their 10% and 90% points. Its count includes its share of the bonds, so a formally empty shell has one too.", "Energies are from the Fermi level, and states are counted down to −17 eV. A shell may have gaps between its marks, so its centre is a mean and needn't be a level. Weight in a distant band can pull a mark far out, and the centre too.", "Densities of states are of both spins, and are converged to about 5%, except beside narrow peaks and in dips. Those at the Fermi level are averaged over about 0.1 eV, so beside a steep edge they take in its tail.", "The rest of the states lies in shells that aren't named, such as most elements' outer s, or in no orbital, as between the atoms. Most metals' empty p shells aren't projected on, so their neighbours' counts and shares take in part of that weight.", "The empty d shell of Sr is projected on for the shares, and not for the counts.", "The d shell of Sr is wide enough to take in part of the neighbours' states, so its weight at the Fermi level can be too high.", "These states are calculated without spin–orbit coupling, which would split Sn 5p."], "values": {"filled_shells": {"Sn 5s": {"electrons_per_atom": 1.6, "centre_eV": -7.92, "lower_mark_eV": -9.1, "upper_mark_eV": -4.5}, "Sn 5p": {"electrons_per_atom": 4.3, "centre_eV": -2.54, "lower_mark_eV": -4.6, "upper_mark_eV": -0.9}}, "states_at_the_fermi_level_per_eV_per_atom": 0.11, "mean_states_per_eV_per_atom_in_ranges_from_the_fermi_level": {"−1.5 to 0 eV": 0.28, "−0.3 to 0 eV": 0.14, "0 to 0.3 eV": 0.1, "0 to 1.5 eV": 0.35}, "shares_at_the_fermi_level_percent": {"Sn 5p": 57, "Sr 4d": 13, "Sn 5s": 4, "the rest": 26}, "states_at_the_fermi_level_per_eV_per_atom_of_its_element": {"Sr 4d": 0.12, "Sn 5s": 0.012, "Sn 5p": 0.17}}, "structure": {"cell": {"a": 4.8, "c": 9.458}, "sites": [["Sr", "1a", 0, 0, 0], ["Mg", "4i", 0, 0.5, 0.3208], ["Sn", "1b", 0, 0, 0.5], ["Sn", "2h", 0.5, 0.5, 0.1512]], "relaxed_in": "r²SCAN", "starting_structure": "a calculated one from the Open Quantum Materials Database"}, "ground_state": {"method": "r²SCAN", "program": "our DFT code", "energy_above_hull_meV_per_atom": 3, "magnetic_order": "none"}, "notes_on_the_results": {"notes": ["Within 1.5 eV of the Fermi level the density of states, per eV and atom and averaged over about 0.1 eV, is highest (0.54) at +1.00 eV. Within 1.5 eV of the Fermi level it is lowest (0.087) at +0.05 eV."]}, "run_times": {"this_property": ["Our DFT code, r²SCAN single point with density of states, 2 runs (8 atoms, 256 k-points, 1,372-point k-mesh for the density of states): 12 to 13 s each on 16 vCPUs (AMD EPYC).", "Of these, the runs added for the analysis of the shells (methods run: r²SCAN) used 3.2 vCPU-minutes.", "Of these, the runs added for the analysis of the Fermi level (methods run: r²SCAN) used 3.5 vCPU-minutes.", "A calculation may also rest on runs that weren't added for it."]}}